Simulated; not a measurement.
{"molecule": "Ba(OH)", "what": "The cross section and rate for the ionisation of hydroxobarium by electrons, with its polarisability, in the gas", "formula": "HBaO", "ligands": {"OH": "hydroxo"}, "about": "Each species is calculated as one molecule in vacuum, in its lowest form found. Molecules are chosen to fill series, and some have never been made.", "series": ["The ions of M(OH), in the gas", "The ions of BaX, in the gas"], "method": {"structure": "The lowest form found of the neutral, a doublet, from starts that the learned potential OrbMol-v2 proposed. It was relaxed in ωB97X-D3(BJ), in PySCF.", "cross_section": "The binary-encounter-Bethe (BEB) model of Kim and Rudd (Phys. Rev. A 50, 3954), a formula with no fitted constant, on the binding and kinetic energies of Hartree–Fock orbitals from PySCF 2.15.1. Those are in def2-TZVP. The level with the largest share (90%) of the orbital that ωB97X-D3(BJ)'s ion lacks is moved to ωB97M-V's vertical ionisation energy, as is any that lies above that, and the others keep Hartree–Fock's energies, which are often too deep. The rates depend strongly on those levels, so they're rougher than the peak. It's the total over all the ions that a collision gives, but leaves out excitation followed by autoionisation. Orbitals of like energies are listed together. Atoms beyond Ne have that basis uncontracted, and SBKJC core potentials, after Huo and Kim (Chem. Phys. Lett. 319, 576). Ionisation from those cores is left out. Ba's 5p shell would add 12% to BaF2's peak.", "on_G₀W₀'s_levels": "The same sum, on ωB97X-D3(BJ)'s orbitals in that basis, with their binding energies from PySCF's G₀W₀ (density-fitted, by analytic continuation), and with no level moved. Each estimates a band of the photoelectron spectrum, without spin–orbit coupling, though beyond about 20 eV a real band often breaks up into satellites. Levels that DFT puts deeper than 40 eV only keep DFT's energies, and are marked so. A level's make-up is Löwdin's, in the free atoms' orbitals. Each spin has levels of its own, which only roughly stand for the ion's multiplets.", "dipole_and_polarisability": "ωB97M-V without its VV10 term, in PySCF, with all electrons in x2c-TZVPPall and diffuse functions. The polarisability is the electronic part alone, from the dipole in small static fields."}, "checks_against_measurements": ["On 13 measured peak cross sections of main-group molecules (etchants, CO2 and halides of Si, Ga, Ge and Sn), BEB on Hartree–Fock's levels is off by a mean of 1.54 Å² (20.6%), and it misses the limits that were set beforehand (20% in values, 50% in their differences, and 85% of those with the right sign). Its mean signed error is -9.8%, and its largest is 3.71 Å². Its differences between related molecules are 38% off, and 10 of the 11 that are clearly not zero have the right sign. On those 13, BEB on G₀W₀'s levels is off by 22.7%, and misses the limits too. On 7 more (alcohols, oxides of nitrogen and C2H2), which are too few to judge, the two are off by 12.5% and 20.6%, or 16.1% and 19.5% with a rough value for SiMe4.", "The rates, and the cross sections away from the peak, aren't checked.", "On 240 measured photoelectron bands up to 20 eV, of 50 small closed-shell molecules with no metal (matched in order), G₀W₀ is off by a mean of 0.24 eV (1.6%) and at most 1.0 eV, which passes the limit of 3% that was set beforehand. On 58 measured first bands of closed shells, many with heavy atoms, G₀W₀ is off by a mean of 0.15 eV (1.3%) and at most 0.5 eV, which passes the limit of 3% that was set beforehand. Radicals' aren't checked.", "On 16 measured polarisabilities (of hydrides, halides, three metallocenes and OsO4), ωB97M-V is off by a mean of 0.31 Å³ (3.6%), which passes the limit of 6% that was set beforehand, as do its trends. It had no case like this one, so this counts as unchecked."], "vertical_ionisation_energy_eV": {"ωB97M-V": 4.42, "PBE0-D3(BJ)": 4.57, "r²SCAN-D4": 4.47, "B2GP-PLYP-D3(BJ)": 4.54, "CCSD(T)": 4.54}, "Hartree–Fock_orbitals_[binding_eV,kinetic_eV,electrons]": [[4.5, 1.9, 1, "moved to the ionisation energy"], [11.1, 54.5, 4], [15.4, 52.5, 2], [32.5, 73.1, 2], [556.7, 794.5, 2]], "BEB_cross_section_Å²": {"8 eV": 4.55, "10 eV": 5.74, "12 eV": 6.51, "15 eV": 7.38, "20 eV": 8.2, "30 eV": 8.62, "50 eV": 8.24, "70 eV": 7.6, "100 eV": 6.71, "200 eV": 4.79, "500 eV": 2.65, "1000 eV": 1.57}, "its_peak": {"eV": 30, "Å²": 8.62}, "BEB_rate_coefficient_for_Maxwellian_electrons_m³_per_s": {"kT = 2 eV": {"value": 1e-14, "with_the_methods'_highest_and_lowest_ionisation_energies": [8.9e-15, 1e-14]}, "kT = 3 eV": {"value": 2.7e-14, "with_the_methods'_highest_and_lowest_ionisation_energies": [2.4e-14, 2.7e-14]}, "kT = 5 eV": {"value": 6.3e-14, "with_the_methods'_highest_and_lowest_ionisation_energies": [5.8e-14, 6.3e-14]}, "kT = 10 eV": {"value": 1.4e-13, "with_the_methods'_highest_and_lowest_ionisation_energies": [1.3e-13, 1.4e-13]}}, "on_G₀W₀'s_levels": {"G₀W₀_levels_[binding_eV,kinetic_eV,electrons,make-up]": [[4.7, 2.1, 1, "82% Ba 6s"], [9.9, 55.0, 4, "97% O 2p"], [14.2, 54.4, 2, "73% O 2p"], [27.7, 73.7, 2, "78% O 2s"], [520.3, 793.9, 2, "100% O 1s", "DFT's"]], "BEB_cross_section_Å²": {"8 eV": 3.68, "10 eV": 4.86, "12 eV": 5.91, "15 eV": 6.97, "20 eV": 8.01, "30 eV": 8.68, "50 eV": 8.53, "70 eV": 7.95, "100 eV": 7.08, "200 eV": 5.11, "500 eV": 2.84, "1000 eV": 1.69}, "its_peak": {"eV": 36, "Å²": 8.75}, "BEB_rate_coefficient_for_Maxwellian_electrons_m³_per_s": {"kT = 2 eV": 8e-15, "kT = 3 eV": 2.2e-14, "kT = 5 eV": 5.7e-14, "kT = 10 eV": 1.3e-13}, "agreement": "Its first level, at 4.69 eV, is 6% above ωB97M-V's vertical ionisation energy. Its peak is 1% above that on Hartree–Fock's levels, and its rate at kT = 3 eV is 16% below theirs."}, "in_ωB97M-V": {"dipole_moment_D": 0.79, "mean_polarisability_Å³": 39.9}, "atoms_in_ωB97X-D3(BJ)_Å": "Ba 0.000 0.000 0.000; O -0.228 -0.954 1.963; H -0.327 -1.369 2.818", "run_times": ["ωB97X-D3(BJ) relaxations of a neutral species, with its vibrations, and its single points in four functionals and with spin–orbit coupling, and its ions at that structure, its Hartree–Fock orbitals and its dipole in small fields, in PySCF (3 atoms): 153 s on 4 vCPUs (AMD EPYC).", "ωB97X-D3(BJ) single points of a neutral and its cation, with the neutral's Hartree–Fock orbitals and G0W0 levels, in PySCF (3 atoms): 12 s on 4 vCPUs (AMD EPYC)."]}